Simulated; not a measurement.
{"formula": "Mg14NiAlO16", "space_group": "P4/mmm", "property": "altermagnetism and spin splitting", "method": {"name": "r²SCAN+U (U = 2.4 eV on Ni)", "program": "dft", "known_error": "Its classing of a given order agreed with a second analysis for all 137 antiferromagnets in our tests, so it is as sure as the calculated order and structure."}, "notes": ["The remaining notes are on the crystal's structure and ground state.", "In our tests on oxides, the gap in r²SCAN with a U missed measured ones by 0.5 eV on average, and was about as often too wide as too narrow.", "r²SCAN+U can choose the wrong magnetic order, or give one to a crystal that really has none."], "caution": "The crystal's structure or ground state is in some doubt; see the notes after the results.", "values": {"is_altermagnet": false, "largest_spin_moment_within_a_sphere_μB": 0.9}, "structure": {"cell": {"a": 8.443, "c": 4.168}, "sites": [["Mg", "2e", 0, 0.5, 0.5], ["Mg", "4k", 0.2445, 0.2445, 0.5], ["Mg", "4l", 0.2455, 0, 0], ["Mg", "4n", 0.2479, 0.5, 0], ["Ni", "1b", 0, 0, 0.5], ["Al", "1d", 0.5, 0.5, 0.5], ["O", "1a", 0, 0, 0], ["O", "1c", 0.5, 0.5, 0], ["O", "2f", 0, 0.5, 0], ["O", "4j", 0.2509, 0.2509, 0], ["O", "4m", 0.269, 0, 0.5], ["O", "4o", 0.2716, 0.5, 0.5]], "relaxed_in": "r²SCAN+U (U = 2.4 eV on Ni)", "starting_structure": "a calculated one from the Materials Project"}, "ground_state": {"method": "r²SCAN+U", "program": "dft", "energy_above_hull_meV_per_atom": 90, "magnetic_order": "antiferromagnetic"}, "notes_on_the_results": {"notes": ["In the calculated order, spins are opposed in all of the Ni–Ni pairs at 4.17 Å. The real crystal's pattern can be another.", "It isn't an altermagnet, since a translation takes one spin's atoms to the other's, which makes the two spins' bands the same at every k-point. None of the orders that were searched is one.", "The remaining notes are on the crystal's structure and ground state.", "The lowest calculated mixture of competing phases rests on the fitted energy of Ni, with which that metal's compounds are usually off by 0.1 eV for each of its atoms, and seldom by over 0.3. Alloys and other metal-rich compounds of Ni are left out in r²SCAN+U, and one of them might lower the mixture."]}}